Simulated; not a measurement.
{"formula": "AgBiNiF6", "space_group": "P-31c", "property": "Bader charges", "method": {"name": "r²SCAN+U (U = 2.4 eV on Ni), with Bader's analysis of the density", "program": "our DFT code", "known_error": "In our tests on over 100 crystals, our DFT code's and VASP's mean charges of an element differed by 0.01 e in the median, and by about 0.3 e at most, in perchlorates, where our DFT code's match a calculation with all the electrons."}, "notes": ["A Bader charge is not an oxidation state: in a salt it's usually smaller, and in an alloy it also counts how the atoms share the space.", "Our own script averages the atoms' charges, and gives any maximum of the density on a bond between two like atoms of a non-metal or metalloid to those atoms.", "The values leave out spin–orbit coupling.", "The remaining notes are on the crystal's structure and ground state.", "In our tests on five chlorides and bromides, the gap in r²SCAN with a U was up to 1.5 eV too narrow. We have tested no fluoride, whose gap may be several eV too narrow.", "With spin–orbit coupling a gap in r²SCAN+U is usually too narrow, so it needn't be nearer the real one than the gap without.", "r²SCAN+U can choose the wrong magnetic order, or give one to a crystal that really has none."], "caution": "The crystal's structure or ground state is in some doubt; see the notes after the results.", "values": {"mean_charges_e": {"Ag": 0.82, "Bi": 2.25, "Ni": 1.48, "F": -0.76}, "mean_basin_volumes_Å3": {"Ag": 20.6, "Bi": 18.4, "Ni": 8.9, "F": 14.7}}, "structure": {"cell": {"a": 5.795, "c": 9.372}, "sites": [["Ag", "2b", 0, 0, 0], ["Bi", "2c", "1/3", "2/3", 0.25], ["Ni", "2d", "2/3", "1/3", 0.25], ["F", "12i", 0.0341, 0.381, 0.634]], "relaxed_in": "r²SCAN+U (U = 2.4 eV on Ni)", "starting_structure": "a calculated one from the Alexandria database"}, "ground_state": {"method": "r²SCAN+U", "program": "our DFT code", "energy_above_hull_meV_per_atom": 99, "magnetic_order": "antiferromagnetic", "kind_of_order_is_decided_in_this_method": false}, "notes_on_the_results": {"notes": ["The remaining notes are on the crystal's structure and ground state.", "The magnetic order is undecided, since the lowest states are too close to rank with confidence.", "The gap depends on the order: in r²SCAN+U and on the same k-points, another state, with a net moment of 2.0 μB per formula unit, has a gap that is 0.06 eV narrower."]}, "run_times": {"this_property": ["Our DFT code, r²SCAN+U single point with Bader charges (18 atoms, 196 k-points, spin-polarised): 35 s on 16 vCPUs (AMD EPYC)."]}}